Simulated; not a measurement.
{"formula": "FeAlIrO6", "space_group": "P-31c", "property": "relaxed structure and formation energy", "method": {"name": "r²SCAN+U (U = 2.5 eV on Fe)", "program": "our DFT code", "known_error": "On oxides and halides with a U in our tests, it missed measured formation enthalpies by 0.03 eV per atom and volumes by 1% on average. Its competing phases and elements may have used any of our builds. Put on one zero, their energies agreed within 0.13 meV per atom in nine of ten, but about one magnetic run in fifty ended in another state."}, "notes": ["A learned potential took the relaxation's first steps, and DFT finished it. No distortion of lower symmetry was looked for, except any that an order of spins or orbitals brings, so the crystal may be unstable against one.", "The values with spin–orbit coupling rest on a further run, with no atom moved and the spins started along c. All the others leave it out. In our tests on six compounds, our DFT code and VASP differed by 0.01 eV per atom on average in the coupling's effect on the formation energy.", "The hull is built from a list of measured and predicted phases of these elements, in the same method. Most of those were relaxed by a learned potential and then loosely by DFT, which in a few left the potential's cell as it was.", "The energies of the metals with a U, and of O₂, F₂ and Cl₂, each have a shift that is fitted to measured formation enthalpies.", "The formation energy is relative to Fe's fitted energy, fcc Al, fcc Ir and O₂'s fitted energy.", "Our list of phases has no other structure of this formula, so none was compared.", "A non-collinear magnetic order, of which none was calculated, may be lower.", "Its two gaps alone don't show whether spin–orbit coupling has inverted the bands.", "The magnetic orders were compared without spin–orbit coupling, which is strong on Ir, and can change which is lowest.", "r²SCAN+U can choose the wrong magnetic order, or give one to a crystal that really has none."], "caution": "Some of these results are doubtful; see the notes after them.", "structure": {"cell": {"a": 4.893, "c": 8.657}, "sites": [["Fe", "2b", 0, 0, 0], ["Al", "2c", "1/3", "2/3", 0.25], ["Ir", "2d", "2/3", "1/3", 0.25], ["O", "12i", 0.006, 0.3486, 0.131]], "relaxed_in": "r²SCAN+U (U = 2.5 eV on Fe)", "before_relaxation": {"source": "a calculated one from the Alexandria database", "space_group": "P-31c", "cell": {"a": 4.964, "c": 8.706}, "sites": [["Fe", "2b", 0, 0, 0], ["Al", "2c", "1/3", "2/3", 0.25], ["Ir", "2d", "2/3", "1/3", 0.25], ["O", "12i", 0.0072, 0.3487, 0.1312]]}}, "values": {"formation_energy_eV_per_atom": -1.714, "energy_above_hull_meV_per_atom": 78, "band_gap_eV": 0.0, "states_at_fermi_level_per_eV_per_atom": 0.08, "unenhanced_sommerfeld_coefficient_mJ_per_K2_per_mol_of_atoms": 0.18, "density_g_per_cm3": 6.86, "volume_Å3_per_atom": 9.97, "magnetic_order": "ferrimagnetic", "kind_of_order_is_decided_in_this_method": false, "net_moment_μB_per_formula_unit": 2.01, "formation_energy_with_spin_orbit_eV_per_atom": -1.724, "band_gap_with_spin_orbit_eV": 0.07, "dimensions_of_bonding": 3, "is_polar": false, "nearest_neighbours_Å": {"Al–O": 1.89, "Ir–O": 1.92, "Fe–O": 2.04}, "neighbours": {"Fe": "6 O at 2.04 Å [FeO₆ octahedron]", "Al": "6 O at 1.89 Å [AlO₆ octahedron, angles 85 to 93°]", "Ir": "6 O at 1.92 Å [IrO₆ octahedron, angles 83 to 94°]", "O": "1 Al at 1.89 Å, 1 Ir at 1.92 Å and 1 Fe at 2.04 Å"}, "shortest_distances_of_other_pairs_Å": {"Al–Ir": 2.83, "Fe–Al": 3.56, "Fe–Ir": 3.56}, "lowest_mixture_of_other_formulas": [{"formula": "AlIrO4", "space_group": "I4_1md", "share_of_atoms": 0.667, "formation_energy_eV_per_atom": -1.977, "structure_is_from": "Alexandria"}, {"formula": "Fe2O3", "space_group": "R-3c", "share_of_atoms": 0.278, "formation_energy_eV_per_atom": -1.703, "structure_is_from": "the Materials Project"}, {"formula": "O2", "share_of_atoms": 0.056}], "energy_above_that_mixture_meV_per_atom": 78}, "notes_on_the_results": {"notes": ["The states at the Fermi level are averaged over about 0.1 eV. Its bands overlap so little that this average may be what gives it most of them, so they and the Sommerfeld coefficient are only rough.", "Through its 6 O, Fe shares corners with 6 Al and 6 Ir. Through its 6 O, Al shares edges with 3 Ir, and corners with 6 Fe. Through its 6 O, Ir shares edges with 3 Al, and corners with 6 Fe.", "The relaxed crystal is itself among the listed phases, one from Alexandria.", "The magnetic order is undecided, since the lowest states are too close to rank with confidence.", "The gap depends on the order: in r²SCAN+U and on the same k-points, another state, with opposed spins and no net moment, has a gap of 0.40 eV.", "Occupations of the d shells' natural orbitals, out of 1 for each spin, with U = 2.5 eV on Fe: Fe, majority 0.99 × 3, 0.98 × 2 and minority 0.25 × 2, 0.11, 0.08 × 2.", "The electrons with a U may settle in several states, and this is the lowest that a search found in this cell.", "Any gap is under 0.05 eV, as the valence and conduction bands touch or nearly do.", "The crystal comes out as a metal with its U, which suits insulators: a U favours moments, and an order of charges or orbitals that would open a gap can be missed."]}, "run_times": {"relaxation_and_ground_state": ["The learned potential PET-OMat, first guess at the structure, which DFT may not use (18 atoms): 10 s on 4 vCPUs (AMD EPYC).", "Our DFT code, r²SCAN+U single point (18 atoms, 75 k-points, spin-polarised): 2.3 min on 4 vCPUs (AMD EPYC).", "Our DFT code, r²SCAN+U search for the lowest filling of the orbitals, 2 runs (18 atoms, 18 k-points, spin-polarised, light settings): 17 to 43 s each on 4 vCPUs (AMD EPYC).", "Our DFT code, r²SCAN+U single point, 9 runs (18 atoms): from 10 s (75 k-points, spin-polarised) to 26 s (196 k-points, spin-polarised, light settings) on 4 vCPUs (AMD EPYC), summing to 2.2 min.", "Our DFT code, r²SCAN+U single point, 9 runs (spin-polarised): from 8 s (18 atoms, 196 k-points, light settings) to 49 s (36 atoms, 300 k-points) on 16 vCPUs (AMD EPYC), summing to 3.5 min.", "Our DFT code, r²SCAN+U relaxation, 3 runs (spin-polarised): from 13 s (18 atoms, 144 k-points, 6 steps) to 28 s (36 atoms, 54 k-points, 6 steps) on 16 vCPUs (AMD EPYC), summing to 55 s.", "Our DFT code, r²SCAN+U single point with band energies, 4 runs (18 atoms, 600 k-points, spin-polarised): from 16 s (bands at 3 k-points) to 38 s (bands at 474 k-points) on 16 vCPUs (AMD EPYC), summing to 97 s.", "Our DFT code, r²SCAN+U single point with density of states (18 atoms, 144 k-points, 1,152-point k-mesh for the density of states, spin-polarised): 15 s on 16 vCPUs (AMD EPYC).", "Our DFT code, r²SCAN+U+SOC single point with density of states (18 atoms, 144 k-points, 1,152-point k-mesh for the density of states): 2.3 min on 16 vCPUs (AMD EPYC).", "Our DFT code, r²SCAN+U+SOC single point with band energies, 2 runs (18 atoms, 144 k-points): 21 s (with a search for the band edges over many further k-points) and 24 s (bands at 14 k-points) on 16 vCPUs (AMD EPYC).", "Together these used 2.9 vCPU-hours."]}}